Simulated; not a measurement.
{"formula": "Cs3InAs2", "space_group": "Ibam", "property": "refractive index and optical absorption", "method": {"name": "r²SCAN+rVV10 by independent particles, moved to HSE06's gap, without excitons, local fields, phonons or spin–orbit coupling", "program": "dft", "known_error": "In our tests on 54 crystals with direct gaps over 1.2 eV, it missed the refractive index measured below the gap by 3% on average, while Abbe numbers were about a quarter too high, and absorption near the edge was often only half the measured."}, "notes": ["The onsets share the error of HSE06's gap. In our tests on 150 semiconductors to which it gave 1 to 4 eV, HSE06 missed the measured gap by 0.3 eV on average, and was up to about 1 eV too narrow in ionic ones."], "caution": "Some of these results are doubtful; see the notes after them.", "values": {"refractive_index_at_long_wavelengths": 2.65, "electronic_permittivity": 7.03, "refractive_index_at_589_nm": 3.16, "refractive_index_at_589_nm_by_polarisation": {"along a": 3.3, "along b": 2.91, "along c": 3.28}, "birefringence_at_long_wavelengths": 0.175, "birefringence_at_589_nm": 0.388, "abbe_number": null, "onset_of_direct_absorption_at_1_per_μm_eV": 1.44, "onset_above_band_gap_eV": 0.26, "onset_of_direct_absorption_at_10_per_μm_eV": 2.11, "direct_absorption_at_589_nm_per_μm": 9.8, "efficiency_of_an_ideal_solar_cell_0.5_μm_thick_by_direct_absorption_percent": 25.7}, "structure": {"cell": {"a": 8.377, "b": 15.709, "c": 7.182}, "sites": [["Cs", "4a", 0, 0, 0.25], ["Cs", "8j", 0.2216, 0.3238, 0], ["In", "4b", 0.5, 0, 0.25], ["As", "8j", 0.1746, 0.5929, 0]], "relaxed_in": "r²SCAN+rVV10", "starting_structure": "a calculated one, made by putting other elements into a structure from the Materials Project or the Crystallography Open Database and relaxing it with the learned potential PET-OMat"}, "ground_state": {"method": "r²SCAN+rVV10", "program": "dft", "energy_above_hull_meV_per_atom": 3, "magnetic_order": "none"}, "notes_on_the_results": {"notes": ["Every transition is moved up by 0.37 eV, which makes the least direct gap 1.20 eV, as in HSE06. That is also its band gap, to within 0.02 eV.", "The transition across r²SCAN+rVV10's least direct gap, at Γ, is forbidden or nearly so: its Kane energy 2|p|²/m is under 0.01 eV. The first transition at that point whose mean Kane energy is 1 eV or more lies 0.20 eV higher.", "Some polarisation reaches 1 per μm at 1.39 eV, and at 1.60 eV all of them do, a spread of 0.20 eV. By axis, it is first reached at 1.39 eV along a, 1.46 eV along b and 1.60 eV along c.", "Up to 8 eV, the mean ε₂, smoothed by 0.1 eV, has a peak of 9.5 at 3.9 eV.", "Light of 589 nm lies above the direct gap, so the index there is the real part of a complex one, which we haven't tested and which can change fast with the wavelength. The mean index rises by 0.0749 from 656 to 486 nm, for an Abbe number of 28.9, which doesn't count, since the crystal absorbs at or near those wavelengths.", "Sunlight (AM1.5G) offers 40.9 mA/cm² above the band gap of 1.18 eV, of which a film 500 nm thick on a mirror, with no reflection at its front, absorbs 31.7. With only the radiative loss of a perfect absorber with that gap, a film's efficiency would be 25.7%.", "The remaining notes are on the crystal's structure and ground state.", "At its size, the gap in r²SCAN+rVV10 is typically 20 to 40% too narrow, by our tests, and can be under half the real one."]}, "run_times": {"this_property": ["HSE06 single point with band energies (12 atoms, 32 k-points, bands at 5 k-points): 64 s on 16 vCPUs (Intel Xeon).", "r²SCAN+rVV10 single point with independent-particle optics (12 atoms, 75 k-points, 149 bands, k·p interpolation between the k-points): 1.9 min on 4 vCPUs (Intel Xeon).", "r²SCAN+rVV10 single point with independent-particle optics (12 atoms, 75 k-points, 1 k-point for the optics, 22 empty bands): 57 s on 4 vCPUs (Intel Xeon).", "Together these used 29 vCPU-minutes."]}}